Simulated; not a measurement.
{"formula": "HgZnTe2", "space_group": "P-4m2", "property": "Raman spectrum", "method": {"name": "harmonic modes at Γ, from force constants by displacements in r²SCAN+rVV10, and Born charges and Raman tensors by perturbation theory in r²SCAN, with Placzek's formula for a powder's areas at 532 nm and 300 K, off resonance", "program": "The DFT code, with our own scripts for the modes, their symmetries and their areas", "known_error": "In our tests on 40 insulators, half of 110 measured Raman lines were met within 1.4%, and nine in ten within 7%."}, "notes": ["Strongest means of largest area. Widths aren't calculated, and a narrow line may stand taller.", "Only a few kinds of bond are examined in naming a mode's motion, so it may also stretch others.", "Stability away from Γ wasn't calculated.", "The values leave out spin–orbit coupling.", "The remaining notes are on the crystal's structure and ground state.", "The ground state's two gaps alone don't show whether spin–orbit coupling has inverted the bands.", "Without spin–orbit coupling, a narrow gap in r²SCAN+rVV10 of a compound of Sb, Te, Hg or Tl can be too wide as well as too narrow.", "With spin–orbit coupling a gap in r²SCAN+rVV10 is usually too narrow, unless the bands are inverted, so it needn't be nearer the real one than the gap without."], "caution": "Some of these results are doubtful; see the notes after them.", "structure": {"cell": {"a": 4.439, "c": 6.341}, "sites": [["Hg", "1a", 0, 0, 0], ["Zn", "1c", 0.5, 0.5, 0.5], ["Te", "2g", 0, 0.5, 0.2717]], "relaxed_in": "r²SCAN+rVV10", "starting_structure": "a calculated one from the Materials Project"}, "values": {"lines_allowed_by_symmetry": 6, "strongest_line_cm-1": null, "strongest_line_percent_of_area": null, "strongest_line_efficiency_1e-9_per_cm_per_sr": null, "total_efficiency_1e-9_per_cm_per_sr": null, "lines": [{"frequency_cm-1": 28, "symmetry": "E", "area_percent_of_strongest": null, "kinetic_energy_and_motion": "Te 39%, Hg 37%, Zn 24%"}, {"frequency_cm-1": 110, "symmetry": "B2", "area_percent_of_strongest": null, "kinetic_energy_and_motion": "Hg 61%, Te 32%; stretches Hg–Te"}, {"frequency_cm-1": 126, "symmetry": "E", "area_percent_of_strongest": null, "kinetic_energy_and_motion": "Te 72%, Hg 25%; stretches Hg–Te"}, {"frequency_cm-1": 138, "symmetry": "A1", "area_percent_of_strongest": null, "kinetic_energy_and_motion": "Te 100%"}, {"frequency_cm-1": 171, "symmetry": "B2", "area_percent_of_strongest": null, "kinetic_energy_and_motion": "Zn 81%, Te 19%; stretches Zn–Te"}, {"frequency_cm-1": 173, "symmetry": "E", "area_percent_of_strongest": null, "kinetic_energy_and_motion": "Zn 60%, Te 40%; stretches Zn–Te"}], "optical_modes_by_where_symmetry_allows_them": {"Raman": "A1", "Raman and infrared": "2B2 + 3E"}, "mean_electronic_permittivity": 10.44}, "ground_state": {"method": "r²SCAN+rVV10", "program": "dft", "energy_above_hull_meV_per_atom": 11, "magnetic_order": "none"}, "notes_on_the_results": {"notes": ["In r²SCAN+rVV10 the least direct gap is only 0.51 eV, under our limit of 0.7 eV, below which a response of third order depends strongly on the gap, and may not be converged. So the lines' areas are unsettled, and nothing that rests on them counts as a value.", "Its lines under 50 cm⁻¹ aren't counted among the strongest, in the shares or in the efficiencies. They lie close to the laser's own line, and their areas go nearly as the inverse square of an unsure frequency. As calculated, and in percent of the strongest line above 50 cm⁻¹, the area is 1641 at 28 cm⁻¹.", "By the unsettled areas, the line of largest area above 50 cm⁻¹, at 138 cm⁻¹ and of symmetry A1, has an efficiency of 1850 × 10⁻⁹ per cm and steradian, and 75% of the area of all the transverse lines above 50 cm⁻¹. Together, they have 2479 × 10⁻⁹ per cm and steradian.", "In the vibration at 138 cm⁻¹, with the largest move of an atom taken as 0.1 Å, the first-order changes of length include +0.05 Å for Zn–Te (2.65 Å long) and −0.06 Å for Hg–Te (2.81 Å long).", "With a least direct gap of only 0.51 eV in r²SCAN+rVV10, the Raman strengths are rough, and in our test a gap of 1.2 eV gave ZnO the wrong strongest line. They grow fast as a gap narrows, so any error in the gap shows in them, and a laser of 2.33 eV that is near the real gap, or above it, gives other strengths, by resonance.", "Polar modes are given at their transverse frequencies, with only the Raman area that is scattered within about 15 cm⁻¹ of those. Their longitudinal and oblique waves scatter at other frequencies, up to 186 cm⁻¹, and are left out of the lines, the total and the shares.", "The remaining notes are on the crystal's structure and ground state.", "Another structure of this formula, one built by analogy in space group I-42d, lies 8 meV per atom below the crystal."]}, "run_times": {"this_property": ["r²SCAN+rVV10 finite-difference Γ-point phonons with their ground state (4 atoms, 294 k-points): 22 s on 16 vCPUs (AMD EPYC).", "r²SCAN DFPT permittivity and Born charges with their ground state (4 atoms, 294 k-points, further k-points of its own for the field's response): 58 s on 4 vCPUs (AMD EPYC).", "r²SCAN DFPT Raman tensors and χ⁽²⁾ with their ground state (4 atoms, 100 k-points, 968-point k-mesh for the density and further k-points of its own for the field's response): 6.5 min on 16 vCPUs (AMD EPYC).", "Together these used 1.9 vCPU-hours."]}}